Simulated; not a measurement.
{"step": "CO2* → CO* + O*", "covered_by": "CO*, 12 in the cell, or 9.6 a nm²", "face": "tetragonal WSi₂(112)", "about": "Part of a network of reactions for the thermal atomic layer deposition of WSi2 on itself. The slab was cut from the crystal at rev-vdW-DF2's lattice (a = 3.226, c = 7.858 Å), and is 8.4 Å thick, with its lowest 57% of atoms held and Si outermost. In rev-vdW-DF2 it had the lowest surface energy of 19 endings of 9 low-index faces that aren't polar, each in its smallest cell, at chemical potentials midway between those of the film's equilibria with its two neighbouring solids. In rev-vdW-DF2's tests of this slab with Cl, CO and an adatom, a finer k-mesh than the energies' moved an energy of adsorption by up to 0.005 eV (0.3%), a wider cell (where the site was the same) by 0.04 eV (2.4%), and more held layers by 0.09 eV (5.5%), where the percentages are of those energies' mean size. Its outer atoms shift off their symmetric places, in patterns that lie within 0.02 eV a cell of one another. The film is taken to be this form of the crystal, though it may grow in another, or be amorphous.", "method": "Plane-wave PAW DFT in our DFT code. rev-vdW-DF2 made the structures and vibrations, from starts that learned potentials proposed, and r²SCAN+rVV10, optB88-vdW and RPBE are single points on those structures. optB88-vdW is close kin to rev-vdW-DF2, so their agreement shows little. RPBE has no dispersion, so it binds large fragments too weakly, to the slab and to each other. A star marks what is adsorbed. Energies are electronic, with no zero-point energy unless they say so. PET-MAD ran with D3 dispersion. The slab is W24Si60, with its lowest 48 atoms held, in a cell of 1.24 nm² by 25 Å, with a dipole correction. Its k-mesh is 2×2 shifted for structures and 3×3 for energies, which are extrapolated from a Gaussian smearing of 0.2 eV. Each energy had a search for lower electronic states. rev-vdW-DF2's also tested for a magnet, and the other methods have spin only where it found one. In a bond or a structure the slab's atoms are marked (s) and the layer's (l), and z is from the slab's highest atom under the layer alone. Atoms count as bonded within 1.22 times the sum of their covalent radii plus 0.1 Å, and hollows of different stacking aren't told apart. Wavenumbers are with the slab held still, so by the reduced mass the stretch of a bond to one of its atoms is too low, by up to about half where that atom is much the lighter. The layer is held still too, so the stretch of a heavy atom's bond to one of its light atoms can be several times too low. The layer's copies are spectators, and whatever the equation names is added to them. Every structure has that same count, which stay whole on the slab but are arranged anew, and its energy is taken against the layer alone, as its own search arranged it, which needn't be the lowest way. What is added can squeeze the spectators into the rest of a small cell, which can cost more than on a wide face at this coverage. Only a metal atom that is added, bare or in a complex, may bond to spectators, and not if one of its ligands is their like. Any other bond to one counts as another species, and so as another step. Whether such a layer would form, or last at a process's temperature, isn't tested here. Each reactant and product is at its lowest found, in a cell of its own with the whole layer.", "the_layer_alone_in_rev-vdW-DF2": {"copies_by_their_bonds": {"C to 2 Si": 5, "C to 1 W": 3, "C to 1 Si and 1 W": 3, "C to 1 Si": 1}, "it_rebuilds_the_face": "It moves atoms of the slab by up to about 1.7 Å."}, "search": "The learned potential PET-MAD began 18 scans and 40 guesses with the bonds half made, tried tops in 80 further arrangements of the spectators, and refined the lowest.", "known_errors": ["Against 15 barriers of small molecules on Ru, Rh, Ir and NiAl, derived from measurements (three are those of functionals that match molecular beams, one of them RPBE), the mean absolute error was 0.41 eV (46% of the mean size) in rev-vdW-DF2, 0.50 (55%) in r²SCAN+rVV10, 0.35 (39%) in optB88-vdW and 0.16 (18%) in RPBE. On average rev-vdW-DF2 put the 7 from the gas 0.56 eV (77%) too low, the 5 splittings on the surface 0.29 eV (31%) too low and the 3 recombinations 0.28 eV (22%) too high. In rev-vdW-DF2, 29 differences between them of over 0.2 eV (0.87 on average) were 58% off, and 86% had the right sign. So rev-vdW-DF2 missed our pass mark (0.2 eV and 25%, with differences under 50% off and 85% right in sign). RPBE met it. Trends between faces are barely tested. No measured case had a halogen, a precursor or a large ligand, or was on Mo or a silicide.", "That check is of clean faces. Among spectators only two values were checked, water's binding among O on Ru and CO's barrier to burning among O on Rh (with 0.44 of a layer, against the measured 0.5), and the mean absolute error was 0.18 eV (20% of the mean size) in rev-vdW-DF2, 0.33 (37%) in r²SCAN+rVV10, 0.18 (21%) in optB88-vdW and 0.27 (30%) in RPBE. These are too few for a pass.", "A lower arrangement may exist. A fragment that is no step's reactant has seldom had such a start.", "Of 161 random states and tops on covered faces, a search twice as long from another seed found one lower by over 0.1 eV for 29 (18%), by 1.12 eV at most, and only a higher one for 25. It found one for 1 of the 2 that had none.", "In 14 random cases with no spin in the narrower cells, VASP's r²SCAN+rVV10 gave the saddles' heights over their two ends within 0.008 eV of this program's on average (1.0% of their mean size), and 0.04 eV at worst."], "outcome": "Its barrier is unknown, which doesn't show that the step is slow. At the top that was found, a spectator had reacted or been pushed off, or an atom of the slab had left its site. That may mean that the layer leaves it no room or reacts with it, or only that the search failed.", "reaction_energy_eV": {"clean": {"rev-vdW-DF2": -0.04, "r²SCAN+rVV10": -0.04, "optB88-vdW": -0.17, "RPBE": 0.0}}, "notes": ["CO2* is bound differently on the clean face (O to 1 Si (×2); C to 1 Si and 1 W), so the two faces' values are of unlike states."], "doubts": ["Some of these results are doubtful; see the notes after them."], "notes_on_the_results": {"doubts": ["CO2*, with the layer, moves an atom of the slab by about 1.78 Å, so it doesn't simply lie on the face as that was cut.", "In rev-vdW-DF2 3 of 6 starts of CO2* didn't stay as they were. The lowest of those moved an atom of the surface by 2.8 Å, 0.84 eV below the given state, which may be short-lived.", "CO*, with the layer, moves an atom of the slab by about 1.68 Å, so it doesn't simply lie on the face as that was cut.", "In rev-vdW-DF2 1 of 5 starts of CO* didn't stay as they were. The lowest of those moved an atom of the surface by 2.6 Å, 0.79 eV below the given state, which may be short-lived.", "O*, with the layer, moves an atom of the slab by about 1.56 Å, so it doesn't simply lie on the face as that was cut.", "In rev-vdW-DF2 2 of 4 starts of O* didn't stay as they were. The lowest of those moved an atom of the surface by 2.6 Å, 0.87 eV below the given state, which may be short-lived.", "O* on the clean face moves distant atoms of the slab by up to 0.49 Å, so its energy may include a change of the face itself.", "The layer itself may not last. In rev-vdW-DF2 a structure of it in which one of the slab's atoms left its site lay 1.03 eV lower, and was set aside."]}, "run_times": ["a search for a fragment's layers with the learned potential PET-MAD (140 atoms): 8,206 s on 16 vCPUs (AMD EPYC).", "anneals by molecular dynamics, and relaxations with a learned potential, and not DFT (108 atoms): 87 s on one shared H100.", "relaxations with a learned potential, and not DFT (108 atoms): 2 s on one shared H100.", "rev-vdW-DF2 relaxation of a slab in our DFT code, 4 runs (108 atoms): 245 to 382 s each on 16 vCPUs (AMD EPYC).", "rev-vdW-DF2 single point on a slab in our DFT code, with a search for lower electronic states, 3 runs (108 to 111 atoms): 22 to 571 s each on 16 vCPUs (AMD EPYC, Intel Xeon).", "a search for a fragment's poses with the learned potential PET-MAD (87 atoms): 728 s on 16 vCPUs (AMD EPYC).", "a search for a step's saddles with the learned potential PET-MAD, 2 runs (87 to 111 atoms): 1,438 to 2,428 s each on 16 vCPUs (AMD EPYC).", "a search for a fragment's poses among spectators with the learned potential PET-MAD (111 atoms): 2,442 s on 16 vCPUs (Intel Xeon).", "rev-vdW-DF2 search for a saddle and its ends in our DFT code, with the learned potential PET-MAD choosing the steps (111 atoms): 2,352 s on 16 vCPUs (Intel Xeon).", "r²SCAN+rVV10 single point on a slab in our DFT code, with a search for lower electronic states, 2 runs (108 to 111 atoms): 177 to 434 s each on 16 vCPUs (AMD EPYC, Intel Xeon).", "optB88-vdW single point on a slab in our DFT code, with a search for lower electronic states, 2 runs (108 to 111 atoms): 64 to 95 s each on 16 vCPUs (AMD EPYC, Intel Xeon).", "RPBE single point on a slab in our DFT code, with a search for lower electronic states, 2 runs (108 to 111 atoms): 34 to 51 s each on 16 vCPUs (AMD EPYC, Intel Xeon).", "rev-vdW-DF2 force constants of an adsorbate by finite differences in our DFT code (111 atoms): 539 s on 16 vCPUs (Intel Xeon)."]}